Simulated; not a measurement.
{"formula": "SrPbSiS4", "space_group": "P2_1/m", "property": "refractive index and optical absorption", "method": {"name": "r²SCAN with spin–orbit coupling, by independent particles, with the shift that would give HSE06's gap without the coupling, and without excitons, local fields or phonons", "program": "dft", "known_error": "In our tests it missed 15 measured gaps of compounds of Tl, Pb or Bi by 0.4 eV on average, mostly too low, and eight refractive indices were 4% too high."}, "notes": ["Each transition is smeared by 0.1 eV, which limits how well an onset is placed.", "The remaining notes are on the crystal's structure and ground state.", "The gap in r²SCAN+rVV10 is typically 20 to 30% too narrow, by our tests.", "With spin–orbit coupling a gap in r²SCAN+rVV10 is usually too narrow, so it needn't be nearer the real one than the gap without."], "structure": {"cell": {"a": 6.56, "b": 6.599, "c": 8.217, "beta": 108.64}, "sites": [["Sr", "2e", 0.2201, 0.25, 0.4287], ["Pb", "2e", 0.2752, 0.25, 0.9567], ["Si", "2e", 0.716, 0.25, 0.7953], ["S", "2e", 0.8937, 0.25, 0.0621], ["S", "2e", 0.9172, 0.25, 0.6365], ["S", "4f", 0.4932, 0.4984, 0.266]], "relaxed_in": "r²SCAN+rVV10", "starting_structure": "a calculated one, made by putting other elements into a structure from the Materials Project or the Crystallography Open Database and relaxing it with the learned potential PET-OMat"}, "values": {"refractive_index_at_long_wavelengths": 2.48, "electronic_permittivity": 6.15, "refractive_index_at_589_nm": 2.65, "refractive_index_at_589_nm_by_polarisation": {"along b": 2.59, "at 32° from c": 2.66, "at 13° from a": 2.69}, "birefringence_at_long_wavelengths": 0.083, "birefringence_at_589_nm": 0.095, "abbe_number": 11, "onset_of_direct_absorption_at_1_per_μm_eV": 3.17, "onset_above_band_gap_eV": 0.25, "onset_of_direct_absorption_at_10_per_μm_eV": 3.38, "direct_absorption_at_589_nm_per_μm": 0, "efficiency_of_an_ideal_solar_cell_0.5_μm_thick_by_direct_absorption_percent": 2.8}, "ground_state": {"method": "r²SCAN+rVV10", "program": "dft", "energy_above_hull_meV_per_atom": 4, "magnetic_order": "none"}, "notes_on_the_results": {"notes": ["Every transition is moved up by 0.46 eV, which without the coupling would make the least direct gap 3.46 eV, as in HSE06. The coupling narrows r²SCAN's least direct gap by 0.34 eV, to 2.67 eV, which the shift makes 3.12 eV. It narrows r²SCAN's band gap by 0.38 eV, and the same change turns the 3.30 eV in HSE06 into 2.92 eV.", "The polarisations' onsets lie close together: their spread, from where one reaches 1 per μm to where all do, is 0.06 eV.", "Up to 10 eV, the mean ε₂, smoothed by 0.1 eV, has peaks of 6.1 at 4.1 eV and 9.7 at 5.7 eV.", "Sunlight (AM1.5G) offers 2.3 mA/cm² above the band gap of 2.92 eV, of which a film 500 nm thick on a mirror, with no reflection at its front, absorbs 1.2 by direct transitions. With only the radiative loss of a perfect absorber with that gap, a film's efficiency would be 2.8%.", "Without the coupling, by the same functional and shift, absorption would reach 1 per μm at 3.54 eV, which is 0.24 eV above its band gap of 3.30 eV; the spread between polarisations would be 0.27 eV; the index at 589 nm would be 2.57; the Abbe number would be 14.4; a film's efficiency would be 1.1%."]}, "run_times": {"this_property": ["r²SCAN single point, 2 runs (14 atoms): 12 s (30 k-points) and 21 s (120 k-points) on 4 vCPUs (Intel Xeon).", "r²SCAN single point with band energies, 3 runs (14 atoms, 30 k-points): from 8 s (bands at 45 k-points) to 12 s (bands at 41 k-points) on 16 vCPUs (Intel Xeon), summing to 31 s.", "HSE06 single point with band energies (14 atoms, 30 k-points, bands at 9 k-points): 27 s on 16 vCPUs (Intel Xeon).", "r²SCAN+SOC single point with band energies (14 atoms, 30 k-points, with a search for the band edges over many further k-points): 8 s on 16 vCPUs (AMD EPYC).", "r²SCAN+SOC single point with independent-particle optics (14 atoms, 36 k-points, 972-point k-mesh for the optics, 250 bands): 11 min on 16 vCPUs (Intel Xeon).", "r²SCAN single point with independent-particle optics (14 atoms, 36 k-points, 972-point k-mesh for the optics, 125 bands): 41 s on 16 vCPUs (Intel Xeon).", "r²SCAN single point with independent-particle optics (14 atoms, 60 k-points, 125 bands, k·p interpolation between the k-points): 1.7 min on 4 vCPUs (Intel Xeon).", "Together these used 3.5 vCPU-hours."]}}